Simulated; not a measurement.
{"formula": "La8Co2In", "space_group": "C2/m", "property": "magnetic ground state among collinear orders", "method": {"name": "r²SCAN", "program": "dft", "known_error": "On metals of V to Ni other than oxides and halides in our tests, it told rightly whether a magnet has a net moment or is an antiferromagnet in 82 of 96, made strong magnets' net moments 14% too large on average, and gave moments to 13 of 22 that have no magnetic order. Its competing phases and elements may have used any of our builds. Put on one zero, their energies agreed within 0.13 meV per atom in nine of ten, but about one magnetic run in fifty ended in another state."}, "notes": ["The moments are spins alone, and a site's is that within a sphere whose radius is about 0.4 of its atom's shortest bond.", "A label such as La4 counts that element's sites, in the structure's order.", "r²SCAN puts the magnetic metals Cr, Fe and Co too low in energy beside many of their compounds, so one that has been made can seem unstable, most of all where that element is among its competing phases.", "Plain r²SCAN's moments in the antiferromagnetic metals that we tested were about right where the measured ones are large, but 1 to 2 μB too high where those are about 2 μB or less. Plain r²SCAN also gives moments, small or large, to many metals that have no magnetic order."], "caution": "Some of these results are doubtful; see the notes after them.", "structure": {"cell": {"a": 18.316, "b": 5.133, "c": 7.973, "beta": 118.29}, "sites": [["La", "4i", 0.1013, 0, 0.4911], ["La", "4i", 0.1915, 0, 0.017], ["La", "4i", 0.3183, 0, 0.6852], ["La", "4i", 0.4501, 0, 0.2378], ["Co", "4i", 0.3116, 0, 0.374], ["In", "2a", 0, 0, 0]], "relaxed_in": "r²SCAN", "starting_structure": "a calculated one from the Alexandria database"}, "values": {"magnetic_order": "antiferromagnetic", "kind_of_order_is_decided_in_this_method": true, "net_moment_μB_per_formula_unit": 0.0, "site_moments_μB": {"La4": [0.14, -0.14], "Co": [0.45, -0.45]}}, "ground_state": {"method": "r²SCAN", "program": "dft", "energy_above_hull_meV_per_atom": 63}, "notes_on_the_results": {"notes": ["By their coarse meshes of k-points, the list's energies can be several meV off.", "Spins are opposed in half of the Co–Co pairs at 4.47 Å and in all at 5.13 Å. The spins form (110) layers 1.9 to 3.0 Å apart, two up and two down. DFT often gives a metal weak moments that the real one lacks, so this one's may not be real.", "This is the lowest state found from 30 collinear starts. The list's distances and energies, per Co, are from rougher runs with fewer k-points, on one structure from earlier in the search, far from the final one. With the two compared states relaxed and with the full k-points, this state lies 244 meV per Co below parallel spins. The list leaves out further states, from +32 up.", "This order ends lower than in the list, after a relaxation that strains the crystal by up to 11.8% and shifts atoms by up to 0.99 Å.", "A start with parallel spins that is relaxed from this order's structure ends 4.6 meV per Co above it. So the larger difference holds a change of structure, and isn't only a coupling of the spins."]}}